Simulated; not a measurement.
{"formula": "Hf2Sb", "space_group": "I4/mmm", "property": "a calculation that gave no result", "of": {"calculation": "magnetocrystalline anisotropy", "settings": {"functional": "r2SCAN", "self-consistent": false}}, "method": {"name": "magnetocrystalline anisotropy, for the crystal as relaxed in r²SCAN", "program": "dft"}, "caution": "The crystal's structure or ground state is in some doubt; see the notes after the results.", "structure": {"cell": {"a": 3.698, "c": 9.509}, "sites": [["Hf", "4e", 0, 0, 0.3379], ["Sb", "2a", 0, 0, 0]], "relaxed_in": "r²SCAN", "starting_structure": "a calculated one from the Alexandria database"}, "ground_state": {"method": "r²SCAN", "program": "dft", "energy_above_hull_meV_per_atom": 68, "magnetic_order": "antiferromagnetic"}, "notes_on_the_results": {"notes": ["The anisotropy is not settled, since the spins' response to spin–orbit coupling could not be solved.", "The remaining notes are on the crystal's structure and ground state.", "The crystal lies 68 meV per atom above another structure of this formula, one built by analogy with a form of Hf₂As, in space group Pnnm.", "Only some starts reach its moments, and DFT often gives such a metal moments that the real one lacks, so this one's may not be real."]}, "run_times": {"this_calculation": ["r²SCAN single point with force-theorem magnetic anisotropy, stopped by an error, 2 runs (6 atoms, 288 k-points, spin-polarised): 48 to 93 s each on 16 vCPUs (Intel Xeon)."]}}